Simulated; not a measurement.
{"formula": "TiOs", "space_group": "Pm-3m", "property": "relaxed structure and ground state", "method": {"name": "vdW-DF2", "program": "VASP 6.6.1", "in_general": "The crystal is relaxed with density functional theory in VASP, a plane-wave PAW code, using vdW-DF2, a nonlocal van der Waals functional, with spin. DFT starts from a learned potential's guess (PET-MAD or PET-OMat) where that lies near the starting structure, and from the starting structure too where the guess goes far. A few collinear magnetic orders are tried wherever a moment survives, and the relaxation keeps the starting symmetry unless such an order lowers it. All this is at 0 K, for perfectly ordered crystals, without zero-point energy, spin–orbit coupling or a Hubbard U. VASP gives the energies, forces and stresses, and our own optimiser moves the atoms and the cell, with the stress corrected for the finite cutoff."}, "values": {"volume_Å3_per_atom": 15.71, "density_g_per_cm3": 12.58, "formation_energy_eV_per_atom": -0.751, "band_gap_eV": 0.0, "magnetic_order": "none"}, "structure": {"cell": {"a": 3.156}, "sites": [["Ti", "1a", 0, 0, 0], ["Os", "1b", 0.5, 0.5, 0.5]], "relaxed_in": "vdW-DF2", "starting_structure": "a measured one from the Crystallography Open Database", "before_relaxation": {"space_group": "Pm-3m", "cell": {"a": 3.08}, "sites": [["Ti", "1a", 0, 0, 0], ["Os", "1b", 0.5, 0.5, 0.5]]}}, "measured": ["Measured at an unlisted temperature: a = 3.080 Å (Russian Metallurgy, page 147, 1971; COD 1537945). The relaxed volume is 7.6% larger."], "notes_on_the_results": {"notes": ["Relaxed TiOs: space group Pm-3m, 2 atoms in the primitive cell, 15.71 Å³ per atom, 12.58 g/cm³", "Neighbours: Ti has 8 Os at 2.73 Å and 6 Ti at 3.16 Å. Os has 8 Ti at 2.73 Å and 6 Os at 3.16 Å.", "Formation energy: −0.751 eV per atom, from hcp Ti (space group P6_3/mmc) and hcp Os (space group P6_3/mmc).", "Magnetism: no moments. No lower state came from starting with parallel spins.", "Band gap (vdW-DF2): none, so it is a metal. Its electrons could fill whole bands, but these overlap the next by at least 1.43 eV. The density of states at the Fermi level, averaged over about 0.1 eV, is 0.22 per eV per atom."]}, "run_times": {"this_calculation": ["VASP, vdW-DF2 single point, 3 runs (2 atoms, light settings): from 9 s (1,372 k-points) to 16 s (1,372 k-points, spin-polarised) on 16 vCPUs (AMD EPYC), summing to 41 s.", "The learned potential PET-OMat, finite-difference Hessian to precondition DFT's relaxation, 2 runs (2 atoms): 8 to 11 s each on 4 vCPUs (Intel Xeon).", "VASP, vdW-DF2 relaxation, 2 runs (2 atoms, 3 steps): 45 s (3,456 k-points) and 52 s (1,458 k-points) on 16 vCPUs (Intel Xeon).", "VASP, vdW-DF2 single point with band energies (2 atoms, 1,372 k-points, bands at 140 k-points): 20 s on 16 vCPUs (Intel Xeon).", "Together these used 43 vCPU-minutes."]}}